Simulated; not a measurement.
{"formula": "CsK2Cu2F7", "space_group": "I4/mmm", "property": "band gap", "method": {"name": "HSE06, without phonons or spin–orbit coupling", "program": "dft", "known_error": "In our tests on 44 magnetic insulators of 3d metals, HSE06 missed the measured gap, mostly an edge of absorption, by 0.7 eV on average, and was usually too wide."}, "notes": ["Excitations within a partly filled d shell can absorb light far below this gap.", "Coordinates of k are in the reciprocal axes of the conventional cell.", "The remaining notes are on the crystal's structure and ground state.", "Without a U, r²SCAN can turn an insulating oxide or halide with moments into a metal.", "r²SCAN can give a metal moments that are too large, or that the real one lacks, and can choose the wrong order."], "caution": "The crystal's structure or ground state is in some doubt; see the notes after the results.", "values": {"band_gap_eV": 2.75, "gap_type": "indirect", "valence_top_at": "zone-boundary point k = (0.5, 0.5, 0)", "conduction_bottom_at": "Γ", "least_direct_gap_eV": 3.59, "least_direct_gap_at": "zone-boundary point k = (0.5, 0.5, 0.5)", "sizes_of_the_largest_moments_within_atomic_spheres_μB": {"Cu": 0.83}}, "structure": {"cell": {"a": 4.184, "c": 20.748}, "sites": [["Cs", "2a", 0, 0, 0], ["K", "4e", 0, 0, 0.1837], ["Cu", "4e", 0, 0, 0.4017], ["F", "2b", 0, 0, 0.5], ["F", "4e", 0, 0, 0.3097], ["F", "8g", 0, 0.5, 0.1014]], "relaxed_in": "r²SCAN", "starting_structure": "a calculated one from the Alexandria database"}, "ground_state": {"method": "r²SCAN", "program": "dft", "energy_above_hull_meV_per_atom": 58, "band_gap_eV": 0.0, "magnetic_order": "antiferromagnetic"}, "notes_on_the_results": {"notes": ["The structure was relaxed as a metal's, since r²SCAN leaves it no gap.", "The remaining notes are on the crystal's structure and ground state.", "The Cu ions lie on a symmetry axis and, by a rough count from the net moment, may have their d level partly filled, and no run started from a Jahn–Teller distortion that alternates from ion to ion. So r²SCAN could have missed a gap that needs such a distortion, or an order of the orbitals or charges."]}, "run_times": {"this_property": ["HSE06 single point with band energies (12 atoms, 147 k-points, bands at 3 k-points, spin-polarised): 96 s on 16 vCPUs (Intel Xeon)."]}}